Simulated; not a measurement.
{"formula": "Y6PuO12", "space_group": "R-3", "property": "relaxed structure and formation energy", "method": {"name": "r²SCAN", "program": "dft", "known_error": "On compounds of Pa to Cm in our tests, with or without rVV10, it missed over 50 measured formation enthalpies by 0.07 to 0.08 eV per atom and 147 volumes by 2.2% on average."}, "notes": ["A learned potential took the relaxation's first steps, and DFT finished it. No distortion of lower symmetry was looked for, except any that an order of spins or orbitals brings, so the crystal may be unstable against one.", "The values with spin–orbit coupling rest on a further run, with no atom moved and the spins started along c. All the others leave it out. With Pa to Cm we haven't tested the coupling's effect on the formation energy against measurement, and it can differ much between functionals and between programs.", "The hull is built from a list of measured and predicted phases of these elements, in the same method. Most of those were relaxed by a learned potential and then loosely by DFT, which in a few left the potential's cell as it was.", "In our tests the cohesive energies of 22 transition metals missed by 0.4 eV per atom on average, and a compound carries its elements' errors in proportion.", "In our tests the cohesive energies of Th to Cm missed by up to 1 eV per atom.", "The density takes Pu's mass number as 244.", "A label such as O1 counts that element's sites, in the structure's order.", "Our list of phases has no other structure of this formula, so none was compared.", "A partly filled 5f shell has several states in r²SCAN, and a calculation can end in one that is up to 0.1 eV per atom above the lowest, with another gap and another ranking of the magnetic orders.", "The moments on plutonium are the spins alone, without the orbital moment, which opposes the spin and is usually as large or larger. The real moments on plutonium, and their order, may be quite different, or they may vanish.", "Plutonium has no stable isotope, so this crystal is radioactive.", "r²SCAN can choose the wrong magnetic order, or give one to a crystal that really has none."], "caution": "Some of these results are doubtful; see the notes after them.", "structure": {"cell": {"a": 9.903, "c": 9.386}, "sites": [["Y", "18f", 0.0389, 0.252, 0.6419], ["Pu", "3a", 0, 0, 0], ["O", "18f", 0.0308, 0.2216, 0.3988], ["O", "18f", 0.0385, 0.1957, 0.8875]], "relaxed_in": "r²SCAN", "before_relaxation": {"source": "a calculated one from the Alexandria database", "space_group": "R-3", "cell": {"a": 9.989, "c": 9.475}, "sites": [["Y", "18f", 0.0385, 0.2519, 0.6414], ["Pu", "3a", 0, 0, 0], ["O", "18f", 0.0306, 0.2214, 0.3988], ["O", "18f", 0.0366, 0.1942, 0.8869]]}}, "values": {"formation_energy_eV_per_atom": -3.687, "energy_above_hull_meV_per_atom": 0, "cohesive_energy_eV_per_atom": 6.95, "band_gap_eV": 0.99, "gap_is_direct": false, "least_direct_gap_eV": 1.0, "density_g_per_cm3": 6.06, "volume_Å3_per_atom": 13.98, "magnetic_order": "ferromagnetic", "kind_of_order_is_decided_in_this_method": false, "net_moment_μB_per_formula_unit": 2.0, "formation_energy_with_spin_orbit_eV_per_atom": -3.714, "band_gap_with_spin_orbit_eV": 0.9, "dimensions_of_bonding": 3, "is_polar": false, "nearest_neighbours_Å": {"Pu–O": 2.07, "Y–O": 2.21}, "neighbours": {"Y": "7 O (6 at 2.21 to 2.37 and 1 at 2.70 Å)", "Pu": "6 O at 2.07 Å [PuO₆ octahedron, angles 84 to 96°]", "O1": "4 Y at 2.21 to 2.30 Å", "O2": "1 Pu at 2.07 Å and 3 Y (2 at 2.37 and 1 at 2.70 Å)"}, "shortest_distances_of_other_pairs_Å": {"Y–Y": 3.54, "Y–Pu": 3.67}, "lowest_mixture_of_other_formulas": [{"formula": "Y2O3", "space_group": "Ia-3", "share_of_atoms": 0.658, "formation_energy_eV_per_atom": -3.871, "structure_is_from": "the Materials Project"}, {"formula": "YPuO4", "space_group": "R-3m", "share_of_atoms": 0.316, "formation_energy_eV_per_atom": -3.519, "structure_is_from": "OQMD"}, {"formula": "O2", "space_group": "C2/m", "share_of_atoms": 0.026, "formation_energy_eV_per_atom": -0.028, "structure_is_from": "the Materials Project"}], "energy_above_that_mixture_meV_per_atom": -28}, "notes_on_the_results": {"notes": ["Another state ties with parallel spins, which are shown by convention.", "The lowest orders that were compared lie within 1 meV per magnetic atom of each other, so in this method the crystal would order only below about 10 K, if at all, unless other pairs of spins couple more strongly.", "Through its 7 O, Y shares edges with 8 Y and 1 Pu, and corners with 2 Y and 1 Pu. Through its 6 O, Pu shares edges with 6 Y, and corners with 6 Y.", "The formation energy is relative to hcp Y (ferromagnetic in r²SCAN, unlike the real metal; the moments lower that metal by about 40 meV per Y atom), distorted δ-Pu (not its usual form, antiferromagnetic in r²SCAN, unlike the real metal) and O₂ molecules.", "The relaxed crystal is itself among the listed phases, one built by analogy with a form of Y₆UO₁₂.", "The magnetic order is undecided, since the lowest states are too close to rank with confidence.", "A distortion to a lower symmetry strains the crystal by up to 0.4% and shifts atoms by up to 0.03 Å, which is averaged out in the structure that is given. Before that averaging, Pu has 6 O (2 at 2.05, 2 at 2.07 and 2 at 2.09 Å).", "The band gap is indirect, from a point near k = (0.19, 0.28, 0.56) to the zone-boundary point k = (0.5, 0.5, 0). Both edges of the gap belong to the majority spin. The least direct gap within one spin lies at the zone-boundary point k = (0.5, 0, 0.5). r²SCAN puts the filled 5f levels of plutonium too high and the empty ones too low, so the real gap may be much wider than r²SCAN's, as it was by 1.5 to 2 eV in our tests of three dioxides. Here k is in the reciprocal axes of the conventional cell."]}, "run_times": {"relaxation_and_ground_state": ["The learned potential PET-OMat, first guess at the structure, which DFT may not use (19 atoms): 12 s on 4 vCPUs (AMD EPYC).", "r²SCAN single point, 2 runs (19 atoms): 19 s (5×5×5 k-mesh, light settings) and 40 s (54 k-points, spin-polarised) on 4 vCPUs (Intel Xeon).", "r²SCAN single point, 33 runs (spin-polarised): from 9 s (19 atoms, 128 k-points, light settings) to 2.8 min (19 atoms, 120 k-points, light settings) on 16 vCPUs, summing to 38 min.", "r²SCAN relaxation, 4 runs (spin-polarised): from 62 s (19 atoms, 160 k-points, 7 steps) to 16 min (19 atoms, 75 k-points, 23 steps) on 16 vCPUs, summing to 24 min.", "r²SCAN single point with band energies, 3 runs (19 atoms, spin-polarised): from 19 s (48 k-points, bands at 19 k-points) to 2.5 min (168 k-points, bands at 248 k-points) on 16 vCPUs, summing to 5.1 min.", "r²SCAN+SOC single point with band energies (19 atoms, 48 k-points, bands at 19 k-points): 5.5 min on 16 vCPUs (Intel Xeon).", "Together these used 19 vCPU-hours."]}}